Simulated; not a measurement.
{"formula": "La3Rh2", "space_group": "R-3", "property": "relaxed structure and formation energy", "method": {"name": "r²SCAN", "program": "dft", "known_error": "On alloys and other crystals with few anions or none in our tests, it missed measured formation enthalpies by 0.05 eV per atom and volumes by 1.5% on average. Its competing phases and elements may have used any of our builds. Put on one zero, their energies agreed within 0.13 meV per atom in nine of ten, but about one magnetic run in fifty ended in another state."}, "notes": ["A learned potential took the relaxation's first steps, and DFT finished it. No distortion of lower symmetry was looked for, except any that an order of spins or orbitals brings, so the crystal may be unstable against one.", "The hull is built from a list of measured and predicted phases of these elements, in the same method. Most of those were relaxed by a learned potential and then loosely by DFT, which in a few left the potential's cell as it was.", "In our tests the cohesive energies of 22 transition metals missed by 0.4 eV per atom on average, and a compound carries its elements' errors in proportion.", "The states at the Fermi level are averaged over about 0.1 eV.", "A label such as La1 counts that element's sites, in the structure's order.", "The formation energy is relative to double hcp La and fcc Rh.", "Our list of phases has no other structure of this formula, so none was compared."], "caution": "Some of these results are doubtful; see the notes after them.", "values": {"formation_energy_eV_per_atom": -0.683, "energy_above_hull_meV_per_atom": 18, "cohesive_energy_eV_per_atom": 5.22, "band_gap_eV": 0.0, "states_at_fermi_level_per_eV_per_atom": 0.65, "unenhanced_sommerfeld_coefficient_mJ_per_K2_per_mol_of_atoms": 1.53, "density_g_per_cm3": 7.79, "volume_Å3_per_atom": 26.53, "magnetic_order": "ferromagnetic", "kind_of_order_is_decided_in_this_method": false, "net_moment_μB_per_formula_unit": 0.19, "dimensions_of_bonding": 3, "is_polar": false, "nearest_neighbours_Å": {"La–Rh": 2.9}, "neighbours": {"La1": "6 Rh at 3.08 Å and 8 La (2 at 3.47 and 6 at 3.52 Å)", "La2": "6 Rh (3 at 2.96 and 3 at 3.19 Å) and 7 La (1 at 3.47, 3 at 3.64 and 3 at 3.95 Å)", "La3": "5 Rh at 2.90 to 3.37 Å and 8 La at 3.52 to 3.97 Å", "Rh": "8 La at 2.90 to 3.37 Å and 1 Rh at 3.09 Å"}, "lowest_mixture_of_other_formulas": [{"formula": "La5Rh3", "space_group": "P-1", "share_of_atoms": 0.533, "formation_energy_eV_per_atom": -0.67, "structure_is_from": "Alexandria"}, {"formula": "La4Rh3", "space_group": "I-43d", "share_of_atoms": 0.467, "formation_energy_eV_per_atom": -0.736, "structure_is_from": "the Materials Project"}], "energy_above_that_mixture_meV_per_atom": 18}, "structure": {"cell": {"a": 8.961, "c": 17.165}, "sites": [["La", "3a", 0, 0, 0], ["La", "6c", 0, 0, 0.2023], ["La", "18f", 0.0186, 0.2647, 0.593], ["Rh", "18f", 0.0196, 0.6141, 0.5709]], "relaxed_in": "r²SCAN", "before_relaxation": {"source": "a calculated one from the Materials Project", "space_group": "R-3", "cell": {"a": 8.953, "c": 17.186}, "sites": [["La", "3a", 0, 0, 0], ["La", "6c", 0, 0, 0.2027], ["La", "18f", 0.0186, 0.2641, 0.5929], ["Rh", "18f", 0.0196, 0.6143, 0.5708]]}}, "notes_on_the_results": {"notes": ["The magnetic order is undecided, since the lowest states are too close to rank with confidence. DFT often gives a metal weak moments that the real one lacks, so this one's may not be real."]}, "run_times": {"relaxation_and_ground_state": ["r²SCAN single point, 13 runs: from 18 s (15 atoms, 80 k-points, light settings) to 3.2 min (30 atoms, 49 k-points, spin-polarised, light settings) on 4 vCPUs, summing to 19 min.", "r²SCAN relaxation, 3 runs (15 atoms, 5 steps): from 33 s (5×5×5 k-mesh) to 7.1 min (5×5×5 k-mesh, spin-polarised) on 4 vCPUs, summing to 11 min.", "r²SCAN single point with band energies (15 atoms, 324 k-points, bands at 112 k-points, spin-polarised): 6 s on one H100 GPU.", "Together these used 2.0 vCPU-hours and 6 s of an H100."]}}